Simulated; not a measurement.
{"film": "amorphous Sn–Zn oxide (Sn:Zn = 2:1)", "atoms_in_a_cell": {"Sn": 38, "Zn": 19, "O": 95}, "method": "Plane-wave PAW calculations in our DFT code, on periodic amorphous cells of 52 to 72 metal atoms, which a learned potential quenched and r²SCAN relaxed. The other methods are single points there, and the nuclei are at rest. DD-PBE0 has 1/ε∞ of exact exchange, and HISS is a double range-separated hybrid. DD-RSH-CAM has Thomas and Fermi's range here, counting any filled outer d shells, which isn't fitted to ε(q) as the published method's is. In the gaps that share is 0.261 and that range 1.28 Å⁻¹, while for ε∞ DD-PBE0's share is 1.11 over r²SCAN's ε∞ of the cell. The structures are from the one k-point (¼, ¼, ¼), and the levels and masses from a 2×2×2 mesh that includes Γ. Permittivities are by perturbation theory, with the field on a shifted 2×2×2 mesh in r²SCAN, and at that one k-point in DD-PBE0, which lowered a hybrid's ε∞ by 1% in a cell of InGaZnO₄. The middle of the smooth cutoff is at 540 eV, or 510 in the hybrids and 570 in TASK, and the ageing's trials were at 330.", "film's_making": "The film is modelled by 6 cubic and periodic cells of 152 atoms, with no surface and no hydrogen of their own. They're fully oxidised (Sn at +4, Zn at +2), so no cation dopes them, and they have no carriers. A learned potential cooled each from a melt, at 30 K/ps from 1,900 to 700 K, at no pressure. Its cations began mixed at random, and cells so small can't show whether they would separate. r²SCAN relaxed the cells to zero pressure, though a cube keeps a shear stress, mostly of 1 to 2 GPa, and aged them: it put a vacancy (neutral, and +2) or a proton at each O, or a hydride beside each metal atom, relaxed, undid that and relaxed again, and kept forms that were over 0.04 eV lower with no O–O or metal–metal bond. A wider search can still find lower ones. A sputtered or ALD film isn't made so, and its structure may differ.", "definitions": "The gap is from the highest filled level to the lowest empty one. The former is a localised tail state, so it isn't a Tauc gap. An edge's zero is the electrostatic potential within 0.5 Å of the O nuclei, less the free atom's, as a mean. It depends on the PAW datasets, so only changes between films in one method mean anything. Those aren't band offsets, since the zero moves with O's neighbours, as a core level does. The mass is the mean of three at the conduction band's minimum, with no carriers. The ions' part is harmonic and at fixed strain, and one soft mode can raise it greatly, so a film's is its cells' median. A metal atom is bonded to each O within 2.6 Å for Sn and 2.5 Å for Zn. The number of atoms that a state is spread over is the inverse of the sum of their shares' squares. Bragg strength is the mean of the three largest |⟨exp(ik·r)⟩|², and crystal-like atoms are counted by Steinhardt's q₆, each for the more ordered of the cations and the anions. A cell that passed 0.35 or 25% was dropped.", "known_errors": "The following tests are of the same methods in amorphous In–Ga–Zn oxides, and not in this film. In one cell of InGaZnO₄, Γ alone gave gaps within 0.05 eV (1.1%) of this mesh's in r²SCAN, TASK, HSE06, PBE0, DD-RSH-CAM and G₀W₀, and finer meshes raised r²SCAN's ε∞ by 0.4%. G₀W₀'s gap there, at Γ, was 21% wider from HSE06 than from r²SCAN. Before any ageing, eight cells of InGaZnO₄ that were three times as large had mean gaps at Γ 11 ± 4% narrower in r²SCAN and 7 ± 2% in HSE06 than eight of 168 atoms (with standard errors). So the gap isn't converged in size, probably since a larger cell holds a deeper tail state. In r²SCAN those cells were 1.3 ± 0.8% denser, and their mean bonds 0.1 to 0.2% longer. For ten cells drawn at random across the films, r²SCAN in VASP (at 600 eV, with its own PAW datasets) gave gaps at Γ 1.2 to 2.7% narrower than our DFT code's, and pressures of 0.8 to 1.1 GPa, which our DFT code's stiffnesses turn into 0.8 to 1.2% more volume. With harder datasets, at 750 eV and Γ alone, one of them had −0.6 GPa.", "lab_check": "Measured amorphous oxides with Sn, Si or Mg were compared with the nearest of our films, or with a mean of two. Films with W, Al, Hf or any other added cation weren't checked, nor were any masses, edges or permittivities. Four densities, of In–Si and In–Sn oxides, were 7.2% off in r²SCAN (root mean square), and their changes by 60% of the measured ones, which misses our bars of 5 and 50%. In–Si's three were 5 to 9% too high and In–Sn's 4% too low, but they were measured in different ways. With no bar set, ours were 16 and 21% denser than an ALD Sn–Zn oxide and SnO₂ from solution. The peaks of nine In–O, Sn–O and Zn–O bond lengths were 0.8% off (root mean square), within our bar of 2%. Against six measured gaps of oxides with Sn or Mg, HSE06's were 17 to 45% too narrow (31% on average), which misses our bar of 15%, r²SCAN's 63% and TASK's 36%, while DD-RSH-CAM's were on average 18% too wide. HISS's and DD-PBE0's were 12 and 15% off, either way (root mean squares). No method gave the changes from film to film better than guessing none, though the papers' ways of reading a gap differ by about as much as their films do. A measured gap is an extrapolated onset, which leaves out the tail states that set these.", "network_in_r²SCAN": {"percent_of_atoms_by_their_number_of_bonds": {"Sn": {"5": 21, "6": 76, "7": 4}, "Zn": {"3": 3, "4": 56, "5": 39, "6": 3}, "O": {"2": 2, "3": 74, "4": 24}}, "bonds'_quartiles_Å": {"Sn–O": [2.025, 2.066, 2.123], "Zn–O": [1.954, 2.016, 2.091]}, "percent_of_linked_polyhedra_that_share": {"a corner": 74, "an edge": 25, "a face": 1}, "radius_of_a_cell's_widest_void_to_the_nuclei_Å": 2.6, "Bragg_strength": 0.17, "percent_of_crystal-like_atoms": 3, "mean_Bader_charges_e": {"Sn": 2.55, "Zn": 1.35, "O": -1.29}}, "edge_states_in_HSE06": {"highest_filled": {"atoms_that_it_is_spread_over": 7, "percent_on": {"Sn": 2, "Zn": 9, "O": 89}}, "lowest_empty": {"atoms_that_it_is_spread_over": 134, "percent_on": {"Sn": 35, "Zn": 11, "O": 54}}}, "warnings_on_these_values": ["permittivities: soft_polar_mode (in 6 of 6 cells)", "DD-PBE0's ε∞: coarse_field_mesh (in 6 of 6 cells)"], "values": {"gap, in eV": {"mean": {"r²SCAN": 1.14, "TASK": 1.95, "HSE06": 2.21, "HISS": 3.17, "DD-PBE0": 3.02, "DD-RSH-CAM": 3.85}, "standard_deviation_over_cells": {"r²SCAN": 0.08, "TASK": 0.09, "HSE06": 0.1, "HISS": 0.09, "DD-PBE0": 0.1, "DD-RSH-CAM": 0.11}}, "valence edge against a reference at the O atoms, in eV": {"mean": {"r²SCAN": -10.04, "TASK": -10.51, "HSE06": -10.86, "HISS": -11.88, "DD-PBE0": -11.35, "DD-RSH-CAM": -12.17}, "standard_deviation_over_cells": {"r²SCAN": 0.08, "TASK": 0.09, "HSE06": 0.09, "HISS": 0.09, "DD-PBE0": 0.09, "DD-RSH-CAM": 0.1}}, "conduction edge against a reference at the O atoms, in eV": {"mean": {"r²SCAN": -8.9, "TASK": -8.57, "HSE06": -8.64, "HISS": -8.71, "DD-PBE0": -8.33, "DD-RSH-CAM": -8.32}, "standard_deviation_over_cells": {"r²SCAN": 0.04, "TASK": 0.05, "HSE06": 0.04, "HISS": 0.04, "DD-PBE0": 0.04, "DD-RSH-CAM": 0.04}}, "electron's effective mass, in m₀": {"mean": {"r²SCAN": 0.224, "TASK": 0.273, "HSE06": 0.243}, "standard_deviation_over_cells": {"r²SCAN": 0.008, "TASK": 0.01, "HSE06": 0.008}}, "optical permittivity ε∞": {"mean": {"r²SCAN": 4.26, "DD-PBE0": 3.83}, "standard_deviation_over_cells": {"r²SCAN": 0.1, "DD-PBE0": 0.1}}, "ions' part of the static permittivity": {"median": {"r²SCAN": 10.6}, "standard_deviation_over_cells": {"r²SCAN": 1.0}}, "density, in g/cm³": {"mean": {"r²SCAN": 6.33}, "standard_deviation_over_cells": {"r²SCAN": 0.16}}, "mean Sn–O bond, in Å": {"mean": {"r²SCAN": 2.084}, "standard_deviation_over_cells": {"r²SCAN": 0.003}}, "mean Zn–O bond, in Å": {"mean": {"r²SCAN": 2.039}, "standard_deviation_over_cells": {"r²SCAN": 0.012}}, "mean number of bonds of Sn": {"mean": {"r²SCAN": 5.83}, "standard_deviation_over_cells": {"r²SCAN": 0.05}}, "mean number of bonds of Zn": {"mean": {"r²SCAN": 4.41}, "standard_deviation_over_cells": {"r²SCAN": 0.12}}, "mean number of bonds of O": {"mean": {"r²SCAN": 3.21}, "standard_deviation_over_cells": {"r²SCAN": 0.03}}}, "ageing_in_r²SCAN": {"trials": 4150, "distinct_lower_forms_found,_summed_over_their_rounds": 16, "lower_forms_taken": 10, "each_cell's_fall_in_energy_eV": [0.0, 0.2, 0.0, 0.22, 0.75, 0.85], "like_trials_afterwards_at_random_sites": 144, "falls_of_over_0.04_eV_in_those": []}, "note_on_the_runs": "A run of the ageing, or of its test, holds up to about 50 relaxations, of which only the longest gives the steps and atoms below. A figure in a warning there is one run's.", "run_times": ["anneals by molecular dynamics, and relaxations with a learned potential, and not DFT, 3 runs (152 atoms): 97 to 823 s each on one shared H100.", "r²SCAN relaxation of the atoms and the volume, in our DFT code, 16 runs (152 atoms): 29 to 173 s each on 16 vCPUs (AMD EPYC, Intel Xeon).", "rough r²SCAN relaxations that age the cell, in our DFT code, 1387 runs (151 to 153 atoms): 96 to 1,741 s each on 8 vCPUs (AMD EPYC, Intel Xeon).", "permittivities by perturbation theory, in r²SCAN and then DD-PBE0, in our DFT code, 6 runs (152 atoms): 68 to 86 s each on one H100.", "single points in r²SCAN, TASK, HSE06, HISS, DD-PBE0, DD-RSH-CAM, with the search for lower states, in our DFT code, 6 runs (152 atoms): 150 to 165 s each on one H100.", "effective masses by perturbation theory, in r²SCAN, TASK and HSE06, in our DFT code, 6 runs (152 atoms): 20 to 37 s each on one H100.", "r²SCAN relaxations that test the cell's ageing, in our DFT code, 6 runs (151 to 153 atoms): 1,329 to 2,029 s each on 16 vCPUs (AMD EPYC).", "r²SCAN relaxations of the ageing's lower forms, in our DFT code, 10 runs (152 atoms): 44 to 190 s each on 16 vCPUs (AMD EPYC, Intel Xeon)."]}